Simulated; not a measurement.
{"formula": "Ca6Al7O16F", "space_group": "I-42d", "property": "spin–orbit splittings at the band edges", "method": {"name": "r²SCAN with spin–orbit coupling", "program": "dft", "known_error": "In our tests on 11 semiconductors with no atom heavier than tellurium, r²SCAN's split-off energies were typically 5% under the measured ones (in Carrier and Wei, arXiv:cond-mat/0403409), while its gaps are usually too narrow, and its spin splittings have had only one test against measurement (Sakano et al., arXiv:1205.3005)."}, "notes": ["The bands, and so the gap, were made self-consistent with spin–orbit coupling, with no atom moved.", "The remaining notes are on the crystal's structure and ground state.", "The gap in r²SCAN is typically 20 to 30% too narrow, by our tests."], "values": {"r²SCAN_gap_without_the_coupling_eV": 4.36, "r²SCAN_gap_with_the_coupling_eV": 4.35, "valence_top_at": "Γ", "conduction_bottom_at": "Γ", "valence_spin_splitting_meV": 0, "valence_spin_splitting_coefficient_α_eV_Å": "under 0.05", "conduction_spin_splitting_meV": 0, "conduction_spin_splitting_coefficient_α_eV_Å": "under 0.05"}, "structure": {"cell": {"a": 12.034, "c": 11.802}, "sites": [["Ca", "8c", 0, 0, 0.3058], ["Ca", "8d", 0.1108, 0.25, 0.125], ["Ca", "8d", 0.637, 0.25, 0.125], ["Al", "4a", 0, 0, 0], ["Al", "8d", 0.3738, 0.25, 0.125], ["Al", "16e", 0.0179, 0.728, 0.393], ["O", "16e", 0.0353, 0.1905, 0.7226], ["O", "16e", 0.0606, 0.6006, 0.3357], ["O", "16e", 0.0687, 0.1892, 0.312], ["O", "16e", 0.1501, 0.7159, 0.8196], ["F", "4b", 0, 0, 0.5]], "relaxed_in": "r²SCAN", "starting_structure": "a calculated one from the Materials Project"}, "ground_state": {"method": "r²SCAN", "program": "dft", "energy_above_hull_meV_per_atom": 0, "magnetic_order": "none"}, "notes_on_the_results": {"notes": ["Without the coupling, neither edge is a threefold level that lies clear of the other bands, so no split-off energy is given.", "Spins at the valence edge: the band's two branches lie within 1 meV of each other. Near Γ they have no splitting that is linear in k, or one with a coefficient under 0.05 eV Å.", "Spins at the conduction edge: the band's two branches lie within 1 meV of each other. Near Γ they have no splitting that is linear in k, or one with a coefficient under 0.05 eV Å."]}, "run_times": {"this_property": ["r²SCAN+SOC single point with band energies (60 atoms, 16 k-points, with a search for the band edges over many further k-points): 4.6 min on 16 vCPUs (AMD EPYC)."]}}